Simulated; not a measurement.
{"formula": "SrPtO3", "space_group": "Cmcm", "property": "Seebeck coefficient against doping and temperature", "of": {"carriers": "holes"}, "method": {"name": "Boltzmann equation at a constant relaxation time, on r²SCAN's bands with spin–orbit coupling", "program": "The DFT code and BoltzTraP2 26.3.1", "known_error": "In our only tests with gaps over 1 eV in r²SCAN, on three oxides and TiCoSb, whose gaps reach 2.2 eV, it fell short of all 14 measured coefficients, typically by a third."}, "notes": ["BoltzTraP2 interpolated the bands from 287 k-points that symmetry leaves distinct, and misses further points near the edges by about 1 meV.", "Each mass is that of one parabolic band with as many holes and the same conductivity or Seebeck coefficient. Those are of the holes alone, and count the undoped crystal's own among them.", "While one sign of carrier conducts, the coefficient depends on how the relaxation time changes with energy, and not on its length. The second set of values has scattering in proportion to the density of states, which in doped crystals missed measurements by more, nearly always falling short, and sometimes had the wrong sign.", "Doping only moves the Fermi level in the static crystal's bands, which is crude at 10²¹ per cm³. Phonon drag and polarons are left out, and whether the crystal can be so doped or so heated isn't calculated.", "The remaining notes are on the crystal's structure and ground state.", "In our tests on compounds of Rh, Ir, Pd, Pt or Au with oxygen or a halogen, the gap in r²SCAN was typically 30 to 50% narrower than HSE06's, which may itself be too wide."], "caution": "Some of these results are doubtful; see the notes after them.", "structure": {"cell": {"a": 3.206, "b": 10.28, "c": 7.56}, "sites": [["Sr", "4c", 0, 0.2483, 0.25], ["Pt", "4a", 0, 0, 0], ["O", "4c", 0, 0.9275, 0.25], ["O", "8f", 0, 0.3786, 0.5436]], "relaxed_in": "r²SCAN", "starting_structure": "a calculated one from the Open Quantum Materials Database"}, "values": {"net_doping_per_cm3": [1e+18, 1e+19, 1e+20, 1e+21], "seebeck_coefficient_microvolt_per_K": {"300 K": [762, 564, 366, 175], "600 K": [819, 620, 422, 223], "900 K": [741, 642, 444, 244]}, "seebeck_coefficient_with_scattering_by_density_of_states_microvolt_per_K": {"300 K": [707, 509, 317, 159], "600 K": [816, 618, 420, 229], "900 K": [729, 649, 452, 254]}, "seebeck_coefficient_by_axis_microvolt_per_K": {"a": {"300 K": [723, 524, 327, 134], "600 K": [778, 580, 381, 183], "900 K": [346, 620, 428, 233]}, "b": {"300 K": [716, 518, 322, 142], "600 K": [779, 580, 382, 183], "900 K": [90, 593, 406, 206]}, "c": {"300 K": [772, 573, 376, 182], "600 K": [825, 627, 428, 228], "900 K": [827, 646, 447, 247]}}, "conductivity_over_relaxation_time_1e18_per_ohm_m_s": {"300 K": [0.01, 0.1, 1.0, 9.8], "600 K": [0.0092, 0.092, 0.92, 9.0], "900 K": [0.0091, 0.084, 0.84, 8.2]}, "conductivity_over_relaxation_time_by_axis_1e18_per_ohm_m_s": {"a": {"300 K": [0.0043, 0.043, 0.42, 3.5], "600 K": [0.0027, 0.027, 0.27, 2.4], "900 K": [0.003, 0.022, 0.21, 2.0]}, "b": {"300 K": [0.0016, 0.016, 0.15, 1.2], "600 K": [0.001, 0.01, 0.1, 0.91], "900 K": [0.0013, 0.0078, 0.077, 0.71]}, "c": {"300 K": [0.025, 0.25, 2.5, 25], "600 K": [0.024, 0.24, 2.4, 24], "900 K": [0.023, 0.22, 2.2, 22]}}, "undoped_seebeck_coefficient_microvolt_per_K": {"900 K": -186}, "undoped_seebeck_coefficient_with_scattering_by_density_of_states_microvolt_per_K": {"900 K": -250}, "undoped_seebeck_coefficient_by_axis_microvolt_per_K": {"a": {"900 K": -772}, "b": {"900 K": -842}, "c": {"900 K": 647}}, "undoped_conductivity_over_relaxation_time_1e18_per_ohm_m_s": {"900 K": 0.0041}, "undoped_conductivity_over_relaxation_time_by_axis_1e18_per_ohm_m_s": {"a": {"900 K": 0.0043}, "b": {"900 K": 0.0027}, "c": {"900 K": 0.0052}}, "undoped_carriers_of_each_sign_per_cm3": {"900 K": 1.9e+17}, "fermi_level_below_the_valence_band_top_eV": {"300 K": [-0.16, -0.1, -0.04, 0.03], "600 K": [-0.38, -0.26, -0.14, -0.01], "900 K": [-0.6, -0.43, -0.25, -0.06]}, "conductivity_mass_in_electron_masses": {"300 K": [2.7, 2.7, 2.8, 2.9], "600 K": [3.1, 3.1, 3.1, 3.1], "900 K": [3.4, 3.4, 3.4, 3.4]}, "seebeck_mass_in_electron_masses": {"300 K": [8.0, 8.0, 8.0, 7.7], "600 K": [6.2, 6.2, 6.2, 5.8], "900 K": [4.9, 4.9, 4.9, 4.7]}, "highest_power_factor_over_relaxation_time_1e10_W_per_m_K2_s": {"300 K": 30, "600 K": 44, "900 K": 49}, "doping_at_that_power_factor_per_cm3": {"300 K": 1e+21, "600 K": 1e+21, "900 K": 1e+21}, "seebeck_coefficient_at_that_power_factor_microvolt_per_K": {"300 K": 175, "600 K": 223, "900 K": 244}, "gap_of_these_bands_eV": 1.44}, "ground_state": {"method": "r²SCAN", "program": "dft", "energy_above_hull_meV_per_atom": 0, "magnetic_order": "none"}, "notes_on_the_results": {"notes": ["The undoped crystal's own electrons and holes change the coefficient by 10 μV/K or more up to 10¹⁸ per cm³ at 900 K, and the second set's often at heavier doping and lower temperature too. Those values hang on the gap, and on giving electrons and holes the same relaxation time. r²SCAN usually makes a gap too narrow. HSE06 gives these bands a gap of 2.86 eV.", "The bands have a gap of 1.44 eV, against a gap of 1.38 eV without spin–orbit coupling.", "Within 0.3 eV of their top, the valence bands have maxima at a point near k = (0.45, 1, 0) (2 valleys) and at Γ (one valley, 0.02 eV lower). Here k is in the reciprocal axes of the conventional cell. Valleys with a barrier of under 15 meV between them count as one.", "The undoped values hang on the gap, and the coefficient above all on the assumption that electrons and holes have the same relaxation time. At 300 and 600 K the gap is too wide for the sums to give them.", "The values without an axis are for grains of all orientations side by side. It can conduct under 5% as well along b as it does at best, so the coefficient there is of little use, and a few carriers of the other sign can set it.", "The highest power factor is sought among the dopings of 10¹⁷ to 10²¹ per cm³ that give the coefficient the carriers' own sign, and leave the Fermi level within 0.5 eV of the gap. At 300, 600 and 900 K it is still rising at one of those limits."]}, "run_times": {"this_property": ["r²SCAN+SOC single point with band energies, 2 runs (10 atoms, 80 k-points): 11 s (bands at 66 k-points) and 26 s (bands at 253 k-points) on 16 vCPUs (AMD EPYC).", "r²SCAN+SOC single point with band energies (10 atoms, 80 k-points, bands at 4 k-points): 17 s on 4 vCPUs (AMD EPYC).", "BoltzTraP2, band interpolation and Boltzmann transport (10 atoms, 7 bands, 287 irreducible k-points): 4 s on 4 vCPUs (Intel Xeon).", "BoltzTraP2, band interpolation and search for valleys (10 atoms, 7 bands, 287 irreducible k-points): 3 s on 4 vCPUs (Intel Xeon).", "Together these used 11 vCPU-minutes."]}}